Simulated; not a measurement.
{"series": "Ions by the loss of X from TiX, in the gas", "what_changes": "the ligand X", "about": "These values are gathered from the members' own records, and the series may have further members that aren't given here. A pair of members is compared in the methods that have both. The methods disagree on it if two put it in opposite orders, each by more than any stated margin, and it's otherwise too close to tell if one is within that margin. Signs are counted likewise. A percentage is null where the mean size is within the margin. Agreement between methods doesn't show that they're right.", "quantities": [{"quantity": "the threshold at 0 K of dissociative attachment, with the electron on what is lost, in eV", "methods_and_checks": ["A threshold is the least energy that an electron has to bring for the parts at rest, with no barrier or resonance calculated, and a negative one means that the step gives out energy. Single points in PySCF, in a triple-zeta basis with diffuse functions (quadruple zeta for CCSD(T)), on ωB97X-D3(BJ) structures, with a shared spin–orbit shift and, unless the value is vertical, zero-point energy. A member may never have been made. Each ion has the lowest form that any start reached. Other isomers weren't searched for, and may lie lower. Thresholds of attachment aren't checked against measurements."], "members": [{"member": "e⁻ + TiCp → Ti + Cp⁻ (X = Cp)", "note": "The methods disagree on the spin of Ti: the quintet is lower in r²SCAN-D4, by up to 0.37 eV. The relaxed Ti is taken as the triplet in every method. The doublet of TiCp lies too close to its quartet to be sure of its spin.", "ωB97M-V": 1.6, "PBE0-D3(BJ)": 2.06, "r²SCAN-D4": 2.38, "B2GP-PLYP-D3(BJ)": 1.66, "CCSD(T)": 1.79}, {"member": "e⁻ + Ti(C5Me5) → Ti + C5Me5⁻ (X = C5Me5, pentamethylcyclopentadienyl)", "note": "The methods disagree on the spin of Ti: the quintet is lower in r²SCAN-D4, by up to 0.37 eV. The relaxed Ti is taken as the triplet in every method. The doublet of Ti(C5Me5) lies too close to its quartet to be sure of its spin.", "ωB97M-V": 1.87, "PBE0-D3(BJ)": 2.36, "r²SCAN-D4": 2.67, "B2GP-PLYP-D3(BJ)": 2.0}, {"member": "e⁻ + TiH → Ti + H⁻ (X = H)", "note": "The methods disagree on the spin of Ti: the quintet is lower in r²SCAN-D4, by up to 0.37 eV. The relaxed Ti is taken as the triplet in every method.", "ωB97M-V": 1.51, "PBE0-D3(BJ)": 1.97, "r²SCAN-D4": 2.31, "B2GP-PLYP-D3(BJ)": 1.59, "CCSD(T)": 1.38}, {"member": "e⁻ + TiMe → Ti + CH3⁻ (X = Me)", "note": "The methods disagree on the spin of Ti: the quintet is lower in r²SCAN-D4, by up to 0.37 eV. The relaxed Ti is taken as the triplet in every method.", "ωB97M-V": 2.06, "PBE0-D3(BJ)": 2.56, "r²SCAN-D4": 2.91, "B2GP-PLYP-D3(BJ)": 2.04, "CCSD(T)": 1.94}, {"member": "e⁻ + TiEt → Ti + C2H5⁻ (X = Et)", "note": "The methods disagree on the spin of Ti: the quintet is lower in r²SCAN-D4, by up to 0.37 eV. The relaxed Ti is taken as the triplet in every method.", "ωB97M-V": 2.06, "PBE0-D3(BJ)": 2.59, "r²SCAN-D4": 2.95, "B2GP-PLYP-D3(BJ)": 2.08, "CCSD(T)": 1.99}, {"member": "e⁻ + TiF → Ti + F⁻ (X = F)", "note": "The methods disagree on the spin of Ti: the quintet is lower in r²SCAN-D4, by up to 0.37 eV. The relaxed Ti is taken as the triplet in every method.", "ωB97M-V": 2.41, "PBE0-D3(BJ)": 2.83, "r²SCAN-D4": 3.28, "B2GP-PLYP-D3(BJ)": 2.35, "CCSD(T)": 2.36}, {"member": "e⁻ + TiCl → Ti + Cl⁻ (X = Cl)", "note": "The methods disagree on the spin of Ti: the quintet is lower in r²SCAN-D4, by up to 0.37 eV. The relaxed Ti is taken as the triplet in every method.", "ωB97M-V": 0.75, "PBE0-D3(BJ)": 1.18, "r²SCAN-D4": 1.58, "B2GP-PLYP-D3(BJ)": 0.77, "CCSD(T)": 0.7}, {"member": "e⁻ + TiBr → Ti + Br⁻ (X = Br)", "note": "The methods disagree on the spin of Ti: the quintet is lower in r²SCAN-D4, by up to 0.37 eV. The relaxed Ti is taken as the triplet in every method.", "ωB97M-V": 0.38, "PBE0-D3(BJ)": 0.82, "r²SCAN-D4": 1.21, "B2GP-PLYP-D3(BJ)": 0.42, "CCSD(T)": 0.31}, {"member": "e⁻ + TiI → Ti + I⁻ (X = I)", "note": "The methods disagree on the spin of Ti: the quintet is lower in r²SCAN-D4, by up to 0.37 eV. The relaxed Ti is taken as the triplet in every method.", "ωB97M-V": -0.08, "PBE0-D3(BJ)": 0.37, "r²SCAN-D4": 0.74, "B2GP-PLYP-D3(BJ)": 0.01, "CCSD(T)": -0.18}, {"member": "e⁻ + Ti(NH2) → Ti + NH2⁻ (X = NH2, amido)", "note": "The methods disagree on the spin of Ti: the quintet is lower in r²SCAN-D4, by up to 0.37 eV. The relaxed Ti is taken as the triplet in every method.", "ωB97M-V": 2.6, "PBE0-D3(BJ)": 3.09, "r²SCAN-D4": 3.46, "B2GP-PLYP-D3(BJ)": 2.58, "CCSD(T)": 2.53}, {"member": "e⁻ + Ti(NMe2) → Ti + NMe2⁻ (X = NMe2, dimethylamido)", "note": "The methods disagree on the spin of Ti: the quintet is lower in r²SCAN-D4, by up to 0.37 eV. The relaxed Ti is taken as the triplet in every method. The doublet of Ti(NMe2) lies too close to its quartet to be sure of its spin.", "ωB97M-V": 2.22, "PBE0-D3(BJ)": 2.7, "r²SCAN-D4": 3.07, "B2GP-PLYP-D3(BJ)": 2.28, "CCSD(T)": 2.31}, {"member": "e⁻ + Ti(NEtMe) → Ti + NEtMe⁻ (X = NEtMe, ethylmethylamido)", "note": "The methods disagree on the spin of Ti: the quintet is lower in r²SCAN-D4, by up to 0.37 eV. The relaxed Ti is taken as the triplet in every method. The doublet of Ti(NEtMe) lies too close to its quartet to be sure of its spin.", "ωB97M-V": 2.09, "PBE0-D3(BJ)": 2.59, "r²SCAN-D4": 2.96, "B2GP-PLYP-D3(BJ)": 2.15, "CCSD(T)": 2.2}, {"member": "e⁻ + Ti(NEt2) → Ti + NEt2⁻ (X = NEt2, diethylamido)", "note": "The methods disagree on the spin of Ti: the quintet is lower in r²SCAN-D4, by up to 0.37 eV. The relaxed Ti is taken as the triplet in every method. The doublet of Ti(NEt2) lies too close to its quartet to be sure of its spin. Its own record has more doubts.", "ωB97M-V": 2.0, "PBE0-D3(BJ)": 2.5, "r²SCAN-D4": 2.88, "B2GP-PLYP-D3(BJ)": 2.06, "CCSD(T)": 2.12}, {"member": "e⁻ + Ti(OH) → Ti + OH⁻ (X = OH, hydroxo)", "note": "The methods disagree on the spin of Ti: the quintet is lower in r²SCAN-D4, by up to 0.37 eV. The relaxed Ti is taken as the triplet in every method. The doublet of Ti(OH) lies too close to its quartet to be sure of its spin.", "ωB97M-V": 2.66, "PBE0-D3(BJ)": 3.12, "r²SCAN-D4": 3.53, "B2GP-PLYP-D3(BJ)": 2.62, "CCSD(T)": 2.59}, {"member": "e⁻ + Ti(OMe) → Ti + OCH3⁻ (X = OMe, methoxo)", "note": "The methods disagree on the spin of Ti(OMe): the doublet is lower in ωB97M-V, by up to 0.06 eV. The relaxed Ti(OMe) is taken as the quartet in every method. The methods disagree on the spin of Ti: the quintet is lower in r²SCAN-D4, by up to 0.37 eV. The relaxed Ti is taken as the triplet in every method.", "ωB97M-V": 2.33, "PBE0-D3(BJ)": 2.75, "r²SCAN-D4": 3.14, "B2GP-PLYP-D3(BJ)": 2.35, "CCSD(T)": 2.35}, {"member": "e⁻ + Ti(OEt) → Ti + OEt⁻ (X = OEt, ethoxo)", "note": "The methods disagree on the spin of Ti(OEt): the doublet is lower in ωB97M-V, by up to 0.07 eV. The relaxed Ti(OEt) is taken as the quartet in every method. The methods disagree on the spin of Ti: the quintet is lower in r²SCAN-D4, by up to 0.37 eV. The relaxed Ti is taken as the triplet in every method.", "ωB97M-V": 2.22, "PBE0-D3(BJ)": 2.64, "r²SCAN-D4": 3.01, "B2GP-PLYP-D3(BJ)": 2.23, "CCSD(T)": 2.24}, {"member": "e⁻ + Ti(OiPr) → Ti + OiPr⁻ (X = OiPr, isopropoxo)", "note": "The methods disagree on the spin of Ti(OiPr): the doublet is lower in ωB97M-V, by up to 0.08 eV. The relaxed Ti(OiPr) is taken as the quartet in every method. The methods disagree on the spin of Ti: the quintet is lower in r²SCAN-D4, by up to 0.37 eV. The relaxed Ti is taken as the triplet in every method.", "ωB97M-V": 2.15, "PBE0-D3(BJ)": 2.58, "r²SCAN-D4": 2.95, "B2GP-PLYP-D3(BJ)": 2.16, "CCSD(T)": 2.18}, {"member": "e⁻ + Ti(OtBu) → Ti + OtBu⁻ (X = OtBu, tert-butoxo)", "note": "The methods disagree on the spin of Ti(OtBu): the quartet is lower in PBE0-D3(BJ) and r²SCAN-D4, by up to 0.25 eV. The relaxed Ti(OtBu) is taken as the doublet in every method. The methods disagree on the spin of Ti: the quintet is lower in r²SCAN-D4, by up to 0.37 eV. The relaxed Ti is taken as the triplet in every method. Its own record has more doubts.", "ωB97M-V": 2.21, "PBE0-D3(BJ)": 2.39, "r²SCAN-D4": 2.68, "B2GP-PLYP-D3(BJ)": 2.15, "CCSD(T)": 2.34}, {"member": "e⁻ + Ti(SH) → Ti + SH⁻ (X = SH, sulfanyl)", "note": "The methods disagree on the spin of Ti: the quintet is lower in r²SCAN-D4, by up to 0.37 eV. The relaxed Ti is taken as the triplet in every method.", "ωB97M-V": 0.82, "PBE0-D3(BJ)": 1.31, "r²SCAN-D4": 1.7, "B2GP-PLYP-D3(BJ)": 0.86, "CCSD(T)": 0.75}], "agreement": {"margin": 0.05, "all methods": {"on_each_member's_sign": {"agree": 18, "disagree": 1}, "on_each_pair's_order": {"agree": 144, "disagree": 8, "too_close_to_tell": 19}}, "PBE0-D3(BJ) against ωB97M-V": {"on_each_member's_sign": {"agree": 18, "disagree": 1}, "on_each_pair's_order": {"agree": 152, "disagree": 5, "too_close_to_tell": 14}, "mean_difference": 0.45, "mean_absolute_difference_as_percent_of_the_mean_size": 25.1, "mean_absolute_difference_in_changes_between_members_as_percent_of_their_mean_size": 7.9}, "r²SCAN-D4 against ωB97M-V": {"on_each_member's_sign": {"agree": 18, "disagree": 1}, "on_each_pair's_order": {"agree": 154, "disagree": 5, "too_close_to_tell": 12}, "mean_difference": 0.818, "mean_absolute_difference_as_percent_of_the_mean_size": 45.7, "mean_absolute_difference_in_changes_between_members_as_percent_of_their_mean_size": 9.2}, "B2GP-PLYP-D3(BJ) against ωB97M-V": {"on_each_member's_sign": {"agree": 18, "disagree": 0, "too_close_to_tell": 1}, "on_each_pair's_order": {"agree": 157, "disagree": 0, "too_close_to_tell": 14}, "mean_difference": 0.0263, "mean_absolute_difference_as_percent_of_the_mean_size": 2.6, "mean_absolute_difference_in_changes_between_members_as_percent_of_their_mean_size": 7.2}, "CCSD(T) against ωB97M-V": {"on_each_member's_sign": {"agree": 18, "disagree": 0}, "on_each_pair's_order": {"agree": 137, "disagree": 2, "too_close_to_tell": 14}, "mean_difference": -0.005, "mean_absolute_difference_as_percent_of_the_mean_size": 4.7, "mean_absolute_difference_in_changes_between_members_as_percent_of_their_mean_size": 13.0}}}, {"quantity": "the threshold at 0 K of dissociative ionisation, in eV", "methods_and_checks": ["A threshold is the least energy that an electron has to bring for the parts at rest, with no barrier or resonance calculated, and a negative one means that the step gives out energy. Single points in PySCF, in a triple-zeta basis with diffuse functions (quadruple zeta for CCSD(T)), on ωB97X-D3(BJ) structures, with a shared spin–orbit shift and, unless the value is vertical, zero-point energy. A member may never have been made. Each ion has the lowest form that any start reached. Other isomers weren't searched for, and may lie lower. The check that follows covers only the members that are marked as within it. On 16 measured thresholds of dissociative ionisation (of halomethanes, three hydrides and three carbonyls), ωB97M-V is off by a mean of 0.25 eV (2.1%), which passes the limit of 3% that was set beforehand, as do its trends."], "members": [{"member": "e⁻ + TiCp → Ti⁺ + Cp + 2 e⁻ (X = Cp)", "note": "ωB97M-V is 0.70 eV from CCSD(T) for this value, so the main value is unsure. The doublet of TiCp lies too close to its quartet to be sure of its spin.", "ωB97M-V": 9.98, "PBE0-D3(BJ)": 10.2, "r²SCAN-D4": 10.18, "B2GP-PLYP-D3(BJ)": 10.31, "CCSD(T)": 10.68}, {"member": "e⁻ + Ti(C5Me5) → Ti⁺ + C5Me5 + 2 e⁻ (X = C5Me5, pentamethylcyclopentadienyl)", "note": "The doublet of Ti(C5Me5) lies too close to its quartet to be sure of its spin.", "ωB97M-V": 9.74, "PBE0-D3(BJ)": 9.97, "r²SCAN-D4": 9.94, "B2GP-PLYP-D3(BJ)": 10.13}, {"member": "e⁻ + TiH → Ti⁺ + H + 2 e⁻ (X = H)", "ωB97M-V": 8.87, "PBE0-D3(BJ)": 8.97, "r²SCAN-D4": 9.1, "B2GP-PLYP-D3(BJ)": 8.92, "CCSD(T)": 9.19}, {"member": "e⁻ + TiMe → Ti⁺ + CH3 + 2 e⁻ (X = Me)", "note": "ωB97M-V is 0.37 eV from CCSD(T) for this value, so the main value is unsure.", "ωB97M-V": 8.71, "PBE0-D3(BJ)": 8.9, "r²SCAN-D4": 8.89, "B2GP-PLYP-D3(BJ)": 8.81, "CCSD(T)": 9.08}, {"member": "e⁻ + TiEt → Ti⁺ + C2H5 + 2 e⁻ (X = Et)", "note": "ωB97M-V is 0.44 eV from CCSD(T) for this value, so the main value is unsure.", "ωB97M-V": 8.41, "PBE0-D3(BJ)": 8.62, "r²SCAN-D4": 8.62, "B2GP-PLYP-D3(BJ)": 8.56, "CCSD(T)": 8.85}, {"member": "e⁻ + TiF → Ti⁺ + F + 2 e⁻ (X = F)", "note": "ωB97M-V is 0.44 eV from CCSD(T) for this value, so the main value is unsure.", "ωB97M-V": 12.34, "PBE0-D3(BJ)": 12.47, "r²SCAN-D4": 12.68, "B2GP-PLYP-D3(BJ)": 12.52, "CCSD(T)": 12.78}, {"member": "e⁻ + TiCl → Ti⁺ + Cl + 2 e⁻ (X = Cl)", "note": "ωB97M-V is 0.38 eV from CCSD(T) for this value, so the main value is unsure.", "ωB97M-V": 10.93, "PBE0-D3(BJ)": 11.12, "r²SCAN-D4": 11.27, "B2GP-PLYP-D3(BJ)": 11.09, "CCSD(T)": 11.31}, {"member": "e⁻ + TiBr → Ti⁺ + Br + 2 e⁻ (X = Br)", "note": "ωB97M-V is 0.44 eV from CCSD(T) for this value, so the main value is unsure. The spin–orbit shift, which is only rough for a transition metal's ions, is 0.15 eV for this value.", "ωB97M-V": 10.21, "PBE0-D3(BJ)": 10.49, "r²SCAN-D4": 10.65, "B2GP-PLYP-D3(BJ)": 10.47, "CCSD(T)": 10.65}, {"member": "e⁻ + TiI → Ti⁺ + I + 2 e⁻ (X = I)", "note": "ωB97M-V is 0.40 eV from CCSD(T) for this value, so the main value is unsure. The spin–orbit shift, which is only rough for a transition metal's ions, is 0.29 eV for this value.", "ωB97M-V": 9.44, "PBE0-D3(BJ)": 9.76, "r²SCAN-D4": 9.86, "B2GP-PLYP-D3(BJ)": 9.74, "CCSD(T)": 9.84}, {"member": "e⁻ + Ti(NH2) → Ti⁺ + NH2 + 2 e⁻ (X = NH2, amido)", "note": "ωB97M-V is 0.47 eV from CCSD(T) for this value, so the main value is unsure.", "ωB97M-V": 9.87, "PBE0-D3(BJ)": 10.05, "r²SCAN-D4": 10.11, "B2GP-PLYP-D3(BJ)": 10.05, "CCSD(T)": 10.34}, {"member": "e⁻ + Ti(NMe2) → Ti⁺ + NMe2 + 2 e⁻ (X = NMe2, dimethylamido)", "note": "ωB97M-V is 0.62 eV from CCSD(T) for this value, so the main value is unsure. The doublet of Ti(NMe2) lies too close to its quartet to be sure of its spin.", "ωB97M-V": 9.28, "PBE0-D3(BJ)": 9.52, "r²SCAN-D4": 9.59, "B2GP-PLYP-D3(BJ)": 9.56, "CCSD(T)": 9.9}, {"member": "e⁻ + Ti(NEtMe) → Ti⁺ + NEtMe + 2 e⁻ (X = NEtMe, ethylmethylamido)", "note": "ωB97M-V is 0.66 eV from CCSD(T) for this value, so the main value is unsure. The doublet of Ti(NEtMe) lies too close to its quartet to be sure of its spin.", "ωB97M-V": 9.26, "PBE0-D3(BJ)": 9.49, "r²SCAN-D4": 9.57, "B2GP-PLYP-D3(BJ)": 9.54, "CCSD(T)": 9.91}, {"member": "e⁻ + Ti(NEt2) → Ti⁺ + NEt2 + 2 e⁻ (X = NEt2, diethylamido)", "note": "ωB97M-V is 0.68 eV from CCSD(T) for this value, so the main value is unsure. The doublet of Ti(NEt2) lies too close to its quartet to be sure of its spin. Its own record has more doubts.", "ωB97M-V": 9.26, "PBE0-D3(BJ)": 9.5, "r²SCAN-D4": 9.59, "B2GP-PLYP-D3(BJ)": 9.55, "CCSD(T)": 9.93}, {"member": "e⁻ + Ti(OH) → Ti⁺ + OH + 2 e⁻ (X = OH, hydroxo)", "note": "ωB97M-V is 0.48 eV from CCSD(T) for this value, so the main value is unsure. The doublet of Ti(OH) lies too close to its quartet to be sure of its spin.", "ωB97M-V": 10.97, "PBE0-D3(BJ)": 11.12, "r²SCAN-D4": 11.25, "B2GP-PLYP-D3(BJ)": 11.17, "CCSD(T)": 11.45}, {"member": "e⁻ + Ti(OMe) → Ti⁺ + OCH3 + 2 e⁻ (X = OMe, methoxo)", "note": "The methods disagree on the spin of Ti(OMe): the doublet is lower in ωB97M-V, by up to 0.06 eV. The relaxed Ti(OMe) is taken as the quartet in every method. ωB97M-V is 0.58 eV from CCSD(T) for this value, so the main value is unsure.", "ωB97M-V": 10.4, "PBE0-D3(BJ)": 10.54, "r²SCAN-D4": 10.64, "B2GP-PLYP-D3(BJ)": 10.66, "CCSD(T)": 10.97}, {"member": "e⁻ + Ti(OEt) → Ti⁺ + OEt + 2 e⁻ (X = OEt, ethoxo)", "note": "The methods disagree on the spin of Ti(OEt): the doublet is lower in ωB97M-V, by up to 0.07 eV. The relaxed Ti(OEt) is taken as the quartet in every method. ωB97M-V is 0.61 eV from CCSD(T) for this value, so the main value is unsure. Its own record has more doubts.", "ωB97M-V": 10.37, "PBE0-D3(BJ)": 10.51, "r²SCAN-D4": 10.62, "B2GP-PLYP-D3(BJ)": 10.65, "CCSD(T)": 10.98}, {"member": "e⁻ + Ti(OiPr) → Ti⁺ + OiPr + 2 e⁻ (X = OiPr, isopropoxo)", "note": "The methods disagree on the spin of Ti(OiPr): the doublet is lower in ωB97M-V, by up to 0.08 eV. The relaxed Ti(OiPr) is taken as the quartet in every method. ωB97M-V is 0.61 eV from CCSD(T) for this value, so the main value is unsure.", "ωB97M-V": 10.47, "PBE0-D3(BJ)": 10.62, "r²SCAN-D4": 10.74, "B2GP-PLYP-D3(BJ)": 10.76, "CCSD(T)": 11.09}, {"member": "e⁻ + Ti(OtBu) → Ti⁺ + OtBu + 2 e⁻ (X = OtBu, tert-butoxo)", "note": "The methods disagree on the spin of Ti(OtBu): the quartet is lower in PBE0-D3(BJ) and r²SCAN-D4, by up to 0.25 eV. The relaxed Ti(OtBu) is taken as the doublet in every method. ωB97M-V is 0.73 eV from CCSD(T) for this value, so the main value is unsure. Its own record has more doubts.", "ωB97M-V": 10.58, "PBE0-D3(BJ)": 10.47, "r²SCAN-D4": 10.5, "B2GP-PLYP-D3(BJ)": 10.79, "CCSD(T)": 11.31}, {"member": "e⁻ + Ti(SH) → Ti⁺ + SH + 2 e⁻ (X = SH, sulfanyl)", "note": "ωB97M-V is 0.40 eV from CCSD(T) for this value, so the main value is unsure.", "ωB97M-V": 9.68, "PBE0-D3(BJ)": 9.92, "r²SCAN-D4": 10.02, "B2GP-PLYP-D3(BJ)": 9.86, "CCSD(T)": 10.08}], "agreement": {"margin": 0.05, "all methods": {"on_each_member's_sign": {"agree": 19, "disagree": 0}, "on_each_pair's_order": {"agree": 153, "disagree": 9, "too_close_to_tell": 9}}, "PBE0-D3(BJ) against ωB97M-V": {"on_each_member's_sign": {"agree": 19, "disagree": 0}, "on_each_pair's_order": {"agree": 159, "disagree": 2, "too_close_to_tell": 10}, "mean_difference": 0.183, "mean_absolute_difference_as_percent_of_the_mean_size": 2.0, "mean_absolute_difference_in_changes_between_members_as_percent_of_their_mean_size": 8.7}, "r²SCAN-D4 against ωB97M-V": {"on_each_member's_sign": {"agree": 19, "disagree": 0}, "on_each_pair's_order": {"agree": 159, "disagree": 5, "too_close_to_tell": 7}, "mean_difference": 0.266, "mean_absolute_difference_as_percent_of_the_mean_size": 2.8, "mean_absolute_difference_in_changes_between_members_as_percent_of_their_mean_size": 10.9}, "B2GP-PLYP-D3(BJ) against ωB97M-V": {"on_each_member's_sign": {"agree": 19, "disagree": 0}, "on_each_pair's_order": {"agree": 164, "disagree": 1, "too_close_to_tell": 6}, "mean_difference": 0.23, "mean_absolute_difference_as_percent_of_the_mean_size": 2.3, "mean_absolute_difference_in_changes_between_members_as_percent_of_their_mean_size": 9.1}, "CCSD(T) against ωB97M-V": {"on_each_member's_sign": {"agree": 18, "disagree": 0}, "on_each_pair's_order": {"agree": 143, "disagree": 3, "too_close_to_tell": 7}, "mean_difference": 0.517, "mean_absolute_difference_as_percent_of_the_mean_size": 5.2, "mean_absolute_difference_in_changes_between_members_as_percent_of_their_mean_size": 13.7}}}, {"quantity": "the threshold at 0 K of dissociative attachment, with the electron on what remains, in eV", "methods_and_checks": ["A threshold is the least energy that an electron has to bring for the parts at rest, with no barrier or resonance calculated, and a negative one means that the step gives out energy. Single points in PySCF, in a triple-zeta basis with diffuse functions (quadruple zeta for CCSD(T)), on ωB97X-D3(BJ) structures, with a shared spin–orbit shift and, unless the value is vertical, zero-point energy. A member may never have been made. Each ion has the lowest form that any start reached. Other isomers weren't searched for, and may lie lower. Thresholds of attachment aren't checked against measurements."], "members": [{"member": "e⁻ + TiCp → Ti⁻ + Cp (X = Cp)", "note": "ωB97M-V is 0.37 eV from CCSD(T) for this value, so the main value is unsure. The doublet of TiCp lies too close to its quartet to be sure of its spin.", "ωB97M-V": 3.33, "PBE0-D3(BJ)": 3.4, "r²SCAN-D4": 3.24, "B2GP-PLYP-D3(BJ)": 3.61, "CCSD(T)": 3.7}, {"member": "e⁻ + Ti(C5Me5) → Ti⁻ + C5Me5 (X = C5Me5, pentamethylcyclopentadienyl)", "note": "The doublet of Ti(C5Me5) lies too close to its quartet to be sure of its spin.", "ωB97M-V": 3.08, "PBE0-D3(BJ)": 3.17, "r²SCAN-D4": 3.0, "B2GP-PLYP-D3(BJ)": 3.43}, {"member": "e⁻ + TiH → Ti⁻ + H (X = H)", "ωB97M-V": 2.21, "PBE0-D3(BJ)": 2.17, "r²SCAN-D4": 2.16, "B2GP-PLYP-D3(BJ)": 2.21, "CCSD(T)": 2.2}, {"member": "e⁻ + TiMe → Ti⁻ + CH3 (X = Me)", "ωB97M-V": 2.05, "PBE0-D3(BJ)": 2.1, "r²SCAN-D4": 1.95, "B2GP-PLYP-D3(BJ)": 2.11, "CCSD(T)": 2.09}, {"member": "e⁻ + TiEt → Ti⁻ + C2H5 (X = Et)", "ωB97M-V": 1.75, "PBE0-D3(BJ)": 1.81, "r²SCAN-D4": 1.68, "B2GP-PLYP-D3(BJ)": 1.85, "CCSD(T)": 1.86}, {"member": "e⁻ + TiF → Ti⁻ + F (X = F)", "ωB97M-V": 5.68, "PBE0-D3(BJ)": 5.67, "r²SCAN-D4": 5.74, "B2GP-PLYP-D3(BJ)": 5.82, "CCSD(T)": 5.8}, {"member": "e⁻ + TiCl → Ti⁻ + Cl (X = Cl)", "ωB97M-V": 4.27, "PBE0-D3(BJ)": 4.32, "r²SCAN-D4": 4.32, "B2GP-PLYP-D3(BJ)": 4.39, "CCSD(T)": 4.33}, {"member": "e⁻ + TiBr → Ti⁻ + Br (X = Br)", "note": "The spin–orbit shift, which is only rough for a transition metal's ions, is 0.15 eV for this value.", "ωB97M-V": 3.55, "PBE0-D3(BJ)": 3.69, "r²SCAN-D4": 3.7, "B2GP-PLYP-D3(BJ)": 3.77, "CCSD(T)": 3.67}, {"member": "e⁻ + TiI → Ti⁻ + I (X = I)", "note": "The spin–orbit shift, which is only rough for a transition metal's ions, is 0.29 eV for this value.", "ωB97M-V": 2.79, "PBE0-D3(BJ)": 2.95, "r²SCAN-D4": 2.92, "B2GP-PLYP-D3(BJ)": 3.04, "CCSD(T)": 2.86}, {"member": "e⁻ + Ti(NH2) → Ti⁻ + NH2 (X = NH2, amido)", "ωB97M-V": 3.21, "PBE0-D3(BJ)": 3.25, "r²SCAN-D4": 3.16, "B2GP-PLYP-D3(BJ)": 3.34, "CCSD(T)": 3.35}, {"member": "e⁻ + Ti(NMe2) → Ti⁻ + NMe2 (X = NMe2, dimethylamido)", "note": "The doublet of Ti(NMe2) lies too close to its quartet to be sure of its spin.", "ωB97M-V": 2.63, "PBE0-D3(BJ)": 2.71, "r²SCAN-D4": 2.64, "B2GP-PLYP-D3(BJ)": 2.86, "CCSD(T)": 2.92}, {"member": "e⁻ + Ti(NEtMe) → Ti⁻ + NEtMe (X = NEtMe, ethylmethylamido)", "note": "The doublet of Ti(NEtMe) lies too close to its quartet to be sure of its spin.", "ωB97M-V": 2.6, "PBE0-D3(BJ)": 2.69, "r²SCAN-D4": 2.63, "B2GP-PLYP-D3(BJ)": 2.84, "CCSD(T)": 2.93}, {"member": "e⁻ + Ti(NEt2) → Ti⁻ + NEt2 (X = NEt2, diethylamido)", "note": "ωB97M-V is 0.35 eV from CCSD(T) for this value, so the main value is unsure. The doublet of Ti(NEt2) lies too close to its quartet to be sure of its spin. Its own record has more doubts.", "ωB97M-V": 2.6, "PBE0-D3(BJ)": 2.7, "r²SCAN-D4": 2.65, "B2GP-PLYP-D3(BJ)": 2.84, "CCSD(T)": 2.95}, {"member": "e⁻ + Ti(OH) → Ti⁻ + OH (X = OH, hydroxo)", "note": "The doublet of Ti(OH) lies too close to its quartet to be sure of its spin.", "ωB97M-V": 4.31, "PBE0-D3(BJ)": 4.31, "r²SCAN-D4": 4.31, "B2GP-PLYP-D3(BJ)": 4.47, "CCSD(T)": 4.46}, {"member": "e⁻ + Ti(OMe) → Ti⁻ + OCH3 (X = OMe, methoxo)", "note": "The methods disagree on the spin of Ti(OMe): the doublet is lower in ωB97M-V, by up to 0.06 eV. The relaxed Ti(OMe) is taken as the quartet in every method.", "ωB97M-V": 3.74, "PBE0-D3(BJ)": 3.74, "r²SCAN-D4": 3.7, "B2GP-PLYP-D3(BJ)": 3.96, "CCSD(T)": 3.99}, {"member": "e⁻ + Ti(OEt) → Ti⁻ + OEt (X = OEt, ethoxo)", "note": "The methods disagree on the spin of Ti(OEt): the doublet is lower in ωB97M-V, by up to 0.07 eV. The relaxed Ti(OEt) is taken as the quartet in every method. OEt keeps 1 imaginary mode, of up to 64i cm⁻¹, which pushing the atoms that way didn't remove.", "ωB97M-V": 3.71, "PBE0-D3(BJ)": 3.71, "r²SCAN-D4": 3.68, "B2GP-PLYP-D3(BJ)": 3.95, "CCSD(T)": 3.99}, {"member": "e⁻ + Ti(OiPr) → Ti⁻ + OiPr (X = OiPr, isopropoxo)", "note": "The methods disagree on the spin of Ti(OiPr): the doublet is lower in ωB97M-V, by up to 0.08 eV. The relaxed Ti(OiPr) is taken as the quartet in every method.", "ωB97M-V": 3.82, "PBE0-D3(BJ)": 3.82, "r²SCAN-D4": 3.79, "B2GP-PLYP-D3(BJ)": 4.05, "CCSD(T)": 4.1}, {"member": "e⁻ + Ti(OtBu) → Ti⁻ + OtBu (X = OtBu, tert-butoxo)", "note": "The methods disagree on the spin of Ti(OtBu): the quartet is lower in PBE0-D3(BJ) and r²SCAN-D4, by up to 0.25 eV. The relaxed Ti(OtBu) is taken as the doublet in every method. ωB97M-V is 0.40 eV from CCSD(T) for this value, so the main value is unsure. Its own record has more doubts.", "ωB97M-V": 3.93, "PBE0-D3(BJ)": 3.67, "r²SCAN-D4": 3.56, "B2GP-PLYP-D3(BJ)": 4.09, "CCSD(T)": 4.33}, {"member": "e⁻ + Ti(SH) → Ti⁻ + SH (X = SH, sulfanyl)", "ωB97M-V": 3.02, "PBE0-D3(BJ)": 3.12, "r²SCAN-D4": 3.07, "B2GP-PLYP-D3(BJ)": 3.15, "CCSD(T)": 3.09}], "agreement": {"margin": 0.05, "all methods": {"on_each_member's_sign": {"agree": 19, "disagree": 0}, "on_each_pair's_order": {"agree": 153, "disagree": 9, "too_close_to_tell": 9}}, "PBE0-D3(BJ) against ωB97M-V": {"on_each_member's_sign": {"agree": 19, "disagree": 0}, "on_each_pair's_order": {"agree": 159, "disagree": 2, "too_close_to_tell": 10}, "mean_difference": 0.0379, "mean_absolute_difference_as_percent_of_the_mean_size": 2.2, "mean_absolute_difference_in_changes_between_members_as_percent_of_their_mean_size": 8.5}, "r²SCAN-D4 against ωB97M-V": {"on_each_member's_sign": {"agree": 19, "disagree": 0}, "on_each_pair's_order": {"agree": 159, "disagree": 5, "too_close_to_tell": 7}, "mean_difference": -0.02, "mean_absolute_difference_as_percent_of_the_mean_size": 2.3, "mean_absolute_difference_in_changes_between_members_as_percent_of_their_mean_size": 10.7}, "B2GP-PLYP-D3(BJ) against ωB97M-V": {"on_each_member's_sign": {"agree": 19, "disagree": 0}, "on_each_pair's_order": {"agree": 164, "disagree": 1, "too_close_to_tell": 6}, "mean_difference": 0.184, "mean_absolute_difference_as_percent_of_the_mean_size": 5.6, "mean_absolute_difference_in_changes_between_members_as_percent_of_their_mean_size": 9.0}, "CCSD(T) against ωB97M-V": {"on_each_member's_sign": {"agree": 18, "disagree": 0}, "on_each_pair's_order": {"agree": 143, "disagree": 3, "too_close_to_tell": 7}, "mean_difference": 0.19, "mean_absolute_difference_as_percent_of_the_mean_size": 5.8, "mean_absolute_difference_in_changes_between_members_as_percent_of_their_mean_size": 13.7}}}]}